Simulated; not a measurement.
{"property": "hyperfine couplings of a paramagnetic defect, as ESR and ENDOR would see them", "host": "α-Al₂O₃", "formula": "Al2O3", "defect": "C on a site of Al next to Hf on a site of Al", "symbol": "C_Al–Hf_Al", "charge": 1, "spin_S": "1/2", "method": "Every coupling is calculated by DFT, and not measured, in the plane-wave PAW program VASP 6.6.1 (a patched build), with the tensors as in Szász, Hornos, Marsman and Gali (Phys. Rev. B 88, 075202). Each is under its method's name: the screened hybrid HSE06; DD-PBE0, an unscreened hybrid with a share of 1/ε∞ = 0.322 of exact exchange (with ε∞ from r²SCAN in our DFT code); the meta-GGA r²SCAN; or the GGA PBEsol. With less exact exchange a trapped carrier tends to spread further. The cell has 190 sites, on r²SCAN's lattice from our DFT code, with the Γ point alone, a cutoff of 400 eV and the PAW files Al_GW, C, Hf_sv and O. The starting structure and the spin came from an earlier search over sites, shapes and spins, in r²SCAN and HSE06 in our DFT code. HSE06 relaxed it at that spin, aiming at forces under 0.05 eV/Å. Each method was then made self-consistent at that one structure and spin, from HSE06's orbitals. The contact term includes VASP's perturbative term for the core's polarisation at C and O, which VASP finds with a GGA's potential in every method. It leaves out the frozen core's polarisation at Al and Hf. No quadrupole coupling is given for Hf, as the field gradient there depends too much on the PAW file or on spin–orbit coupling. The calculation is scalar-relativistic, with no spin–orbit coupling, and so has no g shift and no orbital term. It has no vibrations either. Nuclear spins, moments and abundances are from EasySpin's table, after Stone (IAEA INDC(NDS)-0658 and 0650).", "lab_check": "For nuclei other than transition-metal guests' own, the method passed its check against 73 measured couplings of 45 centres: HSE06's median error in a coupling's size was 7%, with 65 within 30%. DD-PBE0's was 7%, r²SCAN's 10% and PBEsol's 19%. HSE06's median error in 16 measured quadrupole couplings' sizes was 8%, and 58 of 71 centres had the point group of their source's model. Signs weren't checked, and many of the measured values were read from abstracts or from others' tables. Another 8 measured centres have no finished calculation.", "known_error": "In tests in HSE06 on a few centres, the largest coupling of the atom with the most spin changed by up to 7% in a cell twice as large (5 centres, in SiC, AlN, Si₃N₄ and HfO₂), by up to 3% with a higher cutoff and finer grids (9 centres), and by under 1% when relaxed further (10). In the first two of those tests, weaker couplings changed by up to 11% and 6%. All of those were at the Γ point. For five more centres in smaller cells of InGaZnO₄, In₂O₃ and ZnO, three of them at a mean-value point, the higher cutoff and finer grids changed none by over 4%. In narrower gaps the spin reaches further, and the errors are larger: for Se⁺ in Si, in PBEsol, 512 sites on a mesh changed the nearest Si's coupling by about 20%, and a weaker one by over a factor of two. Each PAW file was tested on a few small radicals or free ions, against all-electron X2C in PySCF in the same functional, with the coupling's operator by our own code. Each isotope below has VASP's error in a for the worst test with s-like spin, and for the worst with pure p or d spin, whose a comes from polarisation alone, where there was such a test. Those errors are percentages of the all-electron HSE06 value, and a positive one lies on the side away from zero. With p or d spin, much of r²SCAN's and PBEsol's difference from HSE06 in a is this error in the core's treatment, so b and the atoms' spins compare the functionals more fairly. The field gradients weren't tested in that way. Quadrupole couplings of B, Zn, Ga, Ge and In may be somewhat off. Searching 61 defects again, with three times the random moves, found a lower state at 7 of their 183 stable charges (4%).", "definitions": "Couplings are for H = S·A·I, with the state's whole spin S, and include the sign of the isotope's magnetic moment. The isotropic part a is the contact term. The axial part b is half of the dipolar principal value of largest size, so an axial tensor has a + 2b along its axis and a − b across it. At g = 2, 28.0 MHz splits a line by 1 mT. Vzz is the electric field gradient's principal value of largest size, and η is |Vxx − Vyy|/|Vzz|. In the methods other than HSE06, b and Vzz are from the principal values whose axes lie nearest to HSE06's. An atom's spin is the net spin, in electrons, of all the space that is nearer to it than to any other atom, so a vacancy's is shared among its neighbours. The parts by angular momentum are those within its PAW sphere, which misses much of a diffuse orbital and can take in some of a neighbour's. Places are in Å from the defect's middle. They and the axes are in the Cartesian frame of the primitive cell below. A small v is a vacancy.", "notes": ["In the search this charge was never the lowest, at any Fermi level in the gap, so it would be seen only out of equilibrium, as after light or irradiation.", "The quadrupole coupling of Al may be somewhat too small, through its PAW file."], "structure_in_HSE06": {"in_words": "One C lies 0.66 Å from a 6-fold site of Al, with 3 O at 1.39 Å. One Hf lies on a 6-fold site of Al, with 6 O at 1.99 to 2.08 Å. Those two atoms are 3.09 Å apart.", "atoms_as_element_x_y_z_spin": ["C 0.00 0.00 1.55 0.68", "Hf 0.00 0.00 -1.55 0.00", "O 1.37 -0.06 1.80 0.06", "O -0.74 -1.15 1.80 0.06", "O -0.63 1.22 1.80 0.06", "O -1.70 0.04 -0.50 0.02", "O 0.88 1.45 -0.50 0.02", "O 0.82 -1.49 -0.50 0.02", "O 1.76 0.12 -2.65 0.00", "O -0.77 -1.58 -2.65 0.00", "O -0.99 1.46 -2.65 0.00"]}, "spin_on_all_atoms_by_element": {"HSE06": {"Al": 0.04, "C": 0.68, "Hf": 0.0, "O": 0.28}, "DD-PBE0": {"Al": 0.04, "C": 0.69, "Hf": 0.0, "O": 0.27}, "r²SCAN": {"Al": 0.04, "C": 0.69, "Hf": 0.0, "O": 0.27}, "PBEsol": {"Al": 0.05, "C": 0.63, "Hf": 0.01, "O": 0.31}}, "isotopes": {"¹³C": {"I": "1/2", "γ/2π_MHz/T": 10.708, "natural_abundance_percent": 1.07, "tests_on_radicals": {"with s-like spin": {"all_electron_a_in_HSE06_MHz": 288, "VASP's_error_percent": {"HSE06": 1, "r²SCAN": 9, "PBEsol": 5}}, "with pure p spin": {"all_electron_a_in_HSE06_MHz": 83.2, "VASP's_error_percent": {"HSE06": 5, "r²SCAN": 40, "PBEsol": 19}}, "VASP's_error_in_b_in_HSE06_percent": 3}}, "¹⁷⁷Hf": {"I": "7/2", "γ/2π_MHz/T": 1.728, "Q_barn": 3.37, "natural_abundance_percent": 18.6, "tests_on_radicals": {"with pure d spin": "none", "with s-like spin": {"all_electron_a_in_HSE06_MHz": 511, "VASP's_error_percent": {"HSE06": 10, "r²SCAN": 10, "PBEsol": 12}}, "VASP's_error_in_b_in_HSE06_percent": -7}}, "¹⁷O": {"I": "5/2", "γ/2π_MHz/T": -5.774, "Q_barn": -0.0256, "natural_abundance_percent": 0.038, "tests_on_radicals": {"with s-like spin": {"all_electron_a_in_HSE06_MHz": -275, "VASP's_error_percent": {"HSE06": 3, "r²SCAN": 15, "PBEsol": 6}}, "with pure p spin": {"all_electron_a_in_HSE06_MHz": -58.8, "VASP's_error_percent": {"HSE06": 5, "r²SCAN": 69, "PBEsol": 19}}, "VASP's_error_in_b_in_HSE06_percent": 2}}, "²⁷Al": {"I": "5/2", "γ/2π_MHz/T": 11.103, "Q_barn": 0.1466, "natural_abundance_percent": 100.0, "tests_on_radicals": {"with s-like spin": {"all_electron_a_in_HSE06_MHz": 640, "VASP's_error_percent": {"HSE06": -1, "r²SCAN": -5, "PBEsol": 0}}, "with pure p spin": {"all_electron_a_in_HSE06_MHz": -118, "VASP's_error_percent": {"HSE06": 4, "r²SCAN": 11, "PBEsol": -4}}, "VASP's_error_in_b_in_HSE06_percent": 0}}}, "about_the_shells": "No symmetry was imposed on the runs. The approximate point group has those of the crystal's operations that keep the nearby atoms within 0.07 Å (0.2 Å in a flexible network, if its bonds match), and the main spins and their couplings within 15%, in HSE06 or on a mesh if one was run. Spins and tensors are averaged over it, since the supercell and its k-point often have less symmetry than the defect. Where they split like nuclei by more than that, the group found is too low. A shell is the nuclei of one element that lie about as far from the defect's middle and whose principal values match within about 5% of the largest, by symmetry or by chance. Its values are their mean, and its place, neighbours and axis are those of one of them. Only the defect's own atoms, those with the most spin and the most strongly coupled are given, and none that lies nearly as close to the defect's image in the next cell. The values are for one frozen structure, whose spin can be gathered on fewer atoms than ESR finds. A real centre that hops or tunnels between like distortions shows their average, and one on another of the host's sites may differ.", "approximate_point_group": "C3", "shells": [{"nucleus": "¹³C", "count": 1, "role": "the defect's own and the one with the most spin in HSE06", "place_Å": "0.00 0.00 1.55", "neighbours": "3 O at 1.39 Å", "spin_on_each_atom": {"HSE06": 0.681, "DD-PBE0": 0.692, "r²SCAN": 0.689, "PBEsol": 0.628}, "spin_in_its_sphere_in_HSE06": {"s": 0.077, "p": 0.383}, "isotropic_a_MHz": {"HSE06": 502, "DD-PBE0": 513, "r²SCAN": 558, "PBEsol": 450}, "core's_part_of_a_in_HSE06_MHz": -80.3, "axial_b_MHz": {"HSE06": 76.8, "DD-PBE0": 78.0, "r²SCAN": 79.8, "PBEsol": 69.8}, "principal_values_in_HSE06_MHz": [656, 426, 426], "axis_of_b_in_HSE06": "0.00 0.00 1.00"}, {"nucleus": "¹⁷⁷Hf", "count": 1, "role": "the defect's own", "place_Å": "0.00 0.00 -1.55", "from_the_nearest_atom_with_the_most_spin_Å": 3.09, "neighbours": "6 O at 1.99 to 2.08 Å", "spin_on_each_atom": {"HSE06": 0.004, "DD-PBE0": 0.003, "r²SCAN": 0.004, "PBEsol": 0.008}, "spin_in_its_sphere_in_HSE06": {"d": 0.001}, "isotropic_a_MHz": {"HSE06": -5.47, "DD-PBE0": -5.79, "r²SCAN": -7.02, "PBEsol": -3.74}, "axial_b_MHz": {"HSE06": 0.13, "DD-PBE0": 0.1, "r²SCAN": 0.03, "PBEsol": 0.27}, "principal_values_in_HSE06_MHz": [-5.6, -5.6, -5.21], "axis_of_b_in_HSE06": "0.00 0.00 1.00"}, {"nucleus": "¹⁷O", "count": 3, "place_Å": "-0.63 1.22 1.80", "from_the_nearest_atom_with_the_most_spin_Å": 1.39, "neighbours": "1 C at 1.39 Å and 3 Al at 1.96 to 2.21 Å", "spin_on_each_atom": {"HSE06": 0.065, "DD-PBE0": 0.063, "r²SCAN": 0.061, "PBEsol": 0.07}, "spin_in_its_sphere_in_HSE06": {"s": 0.004, "p": 0.038}, "isotropic_a_MHz": {"HSE06": -36.0, "DD-PBE0": -36.3, "r²SCAN": -42.9, "PBEsol": -32.1}, "core's_part_of_a_in_HSE06_MHz": 7.18, "axial_b_MHz": {"HSE06": -12.7, "DD-PBE0": -12.7, "r²SCAN": -12.6, "PBEsol": -12.3}, "principal_values_in_HSE06_MHz": [-61.3, -24.5, -22.1], "axis_of_b_in_HSE06": "-0.07 0.24 0.97", "quadrupole_coupling_eQVzz/h_MHz": {"HSE06": -9.25, "DD-PBE0": -9.34, "r²SCAN": -9.24, "PBEsol": -8.7}, "η_in_HSE06": 0.23}, {"nucleus": "²⁷Al", "count": 3, "place_Å": "0.03 2.77 3.12", "from_the_nearest_atom_with_the_most_spin_Å": 3.19, "neighbours": "6 O at 1.82 to 2.14 Å", "spin_on_each_atom": {"HSE06": 0.006, "DD-PBE0": 0.006, "r²SCAN": 0.006, "PBEsol": 0.007}, "spin_in_its_sphere_in_HSE06": {"s": 0.001, "p": 0.002, "d": 0.001}, "isotropic_a_MHz": {"HSE06": 12.2, "DD-PBE0": 11.2, "r²SCAN": 13.1, "PBEsol": 17.1}, "axial_b_MHz": {"HSE06": 1.37, "DD-PBE0": 1.33, "r²SCAN": 1.38, "PBEsol": 1.5}, "principal_values_in_HSE06_MHz": [14.9, 10.9, 10.8], "axis_of_b_in_HSE06": "0.28 0.79 0.54", "quadrupole_coupling_eQVzz/h_MHz": {"HSE06": 5.23, "DD-PBE0": 5.27, "r²SCAN": 5.02, "PBEsol": 5.05}, "η_in_HSE06": 0.22}, {"nucleus": "¹⁷O", "count": 3, "place_Å": "-1.70 0.04 -0.50", "from_the_nearest_atom_with_the_most_spin_Å": 2.65, "neighbours": "2 Al at 1.77 to 1.80 Å and 1 Hf at 1.99 Å", "spin_on_each_atom": {"HSE06": 0.019, "DD-PBE0": 0.019, "r²SCAN": 0.02, "PBEsol": 0.023}, "spin_in_its_sphere_in_HSE06": {"s": 0.001, "p": 0.012}, "isotropic_a_MHz": {"HSE06": -6.78, "DD-PBE0": -6.98, "r²SCAN": -8.01, "PBEsol": -5.81}, "core's_part_of_a_in_HSE06_MHz": 2.02, "axial_b_MHz": {"HSE06": -3.05, "DD-PBE0": -3.02, "r²SCAN": -3.3, "PBEsol": -3.29}, "principal_values_in_HSE06_MHz": [-12.9, -3.75, -3.71], "axis_of_b_in_HSE06": "0.78 0.12 0.62", "quadrupole_coupling_eQVzz/h_MHz": {"HSE06": -2.98, "DD-PBE0": -2.99, "r²SCAN": -2.86, "PBEsol": -2.8}, "η_in_HSE06": 0.49}, {"nucleus": "²⁷Al", "count": 3, "place_Å": "0.06 2.76 0.38", "from_the_nearest_atom_with_the_most_spin_Å": 3.0, "neighbours": "6 O at 1.77 to 2.21 Å", "spin_on_each_atom": {"HSE06": 0.003, "DD-PBE0": 0.003, "r²SCAN": 0.003, "PBEsol": 0.004}, "spin_in_its_sphere_in_HSE06": {"s": 0.001, "p": 0.001}, "isotropic_a_MHz": {"HSE06": 6.32, "DD-PBE0": 5.88, "r²SCAN": 6.76, "PBEsol": 8.54}, "axial_b_MHz": {"HSE06": 1.12, "DD-PBE0": 1.11, "r²SCAN": 1.13, "PBEsol": 1.23}, "principal_values_in_HSE06_MHz": [8.56, 5.37, 5.01], "axis_of_b_in_HSE06": "0.20 0.88 -0.43", "quadrupole_coupling_eQVzz/h_MHz": {"HSE06": -7.17, "DD-PBE0": -7.22, "r²SCAN": -6.89, "PBEsol": -6.95}, "η_in_HSE06": 0.96}, {"nucleus": "¹⁷O", "count": 3, "place_Å": "-1.64 2.61 3.88", "from_the_nearest_atom_with_the_most_spin_Å": 3.86, "neighbours": "4 Al at 1.84 to 2.00 Å", "spin_on_each_atom": {"HSE06": 0.005, "DD-PBE0": 0.004, "r²SCAN": 0.005, "PBEsol": 0.006}, "spin_in_its_sphere_in_HSE06": {"s": 0.001, "p": 0.003}, "isotropic_a_MHz": {"HSE06": -6.31, "DD-PBE0": -5.99, "r²SCAN": -6.96, "PBEsol": -7.98}, "core's_part_of_a_in_HSE06_MHz": 0.42, "axial_b_MHz": {"HSE06": -0.79, "DD-PBE0": -0.77, "r²SCAN": -0.83, "PBEsol": -0.88}, "principal_values_in_HSE06_MHz": [-7.89, -5.53, -5.51], "axis_of_b_in_HSE06": "-0.43 0.58 0.69", "quadrupole_coupling_eQVzz/h_MHz": {"HSE06": 2.64, "DD-PBE0": 2.64, "r²SCAN": 2.53, "PBEsol": 2.49}, "η_in_HSE06": 0.56}, {"nucleus": "²⁷Al", "count": 3, "place_Å": "-2.41 1.34 2.62", "from_the_nearest_atom_with_the_most_spin_Å": 2.95, "neighbours": "6 O at 1.84 to 1.96 Å", "spin_on_each_atom": {"HSE06": 0.003, "DD-PBE0": 0.003, "r²SCAN": 0.003, "PBEsol": 0.004}, "spin_in_its_sphere_in_HSE06": {"s": 0.001, "p": 0.001, "d": 0.001}, "isotropic_a_MHz": {"HSE06": 5.55, "DD-PBE0": 5.24, "r²SCAN": 5.71, "PBEsol": 6.93}, "axial_b_MHz": {"HSE06": 0.94, "DD-PBE0": 0.94, "r²SCAN": 0.93, "PBEsol": 0.95}, "principal_values_in_HSE06_MHz": [7.44, 4.82, 4.4], "axis_of_b_in_HSE06": "0.96 -0.15 -0.25", "quadrupole_coupling_eQVzz/h_MHz": {"HSE06": 5.42, "DD-PBE0": 5.45, "r²SCAN": 5.23, "PBEsol": 5.31}, "η_in_HSE06": 0.39}], "agreement_between_methods": {"about": "Each is against HSE06. The overlap is 1 − Σ|s − s′|/Σ(|s| + |s′|) over all atoms, and is 1 where their spins are the same. The counts and the mean are over the shells above that have a principal value of 5 MHz or more in HSE06, and the mean is of the changes' sizes, in the principal value whose axis lies nearest to that of HSE06's largest.", "DD-PBE0": {"overlap_of_the_atoms'_spins": 0.99, "shells_with_the_same_sign_of_a": "8 of 8", "same_strongest_shell": true, "mean_change_in_the_largest_principal_value_percent": 4}, "r²SCAN": {"overlap_of_the_atoms'_spins": 0.99, "shells_with_the_same_sign_of_a": "8 of 8", "same_strongest_shell": true, "mean_change_in_the_largest_principal_value_percent": 10}, "PBEsol": {"overlap_of_the_atoms'_spins": 0.95, "shells_with_the_same_sign_of_a": "8 of 8", "same_strongest_shell": true, "mean_change_in_the_largest_principal_value_percent": 19}}, "host_crystal": {"space_group": "R-3c", "primitive_cell_Å": ["-4.7596 0.0000 0.0000", "2.3798 -4.1219 0.0000", "-2.3798 1.3740 4.3321"], "supercell_matrix": [[-2, -3, -1], [0, 2, -1], [3, 0, -1]], "nearest_image_Å": 12.7}, "run_times": ["a rough start in PBEsol or PBEsol+U, an HSE06 relaxation, and the couplings in HSE06 and then in the three other methods, in VASP (190 atoms): 5,815 s on 16 vCPUs (AMD EPYC)."]}